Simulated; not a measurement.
{"formula": "MoPd12Sn3", "space_group": "P4/mmm", "property": "Mössbauer parameters", "of": {"nucleus": "119Sn"}, "method": {"name": "r²SCAN", "program": "dft", "known_error": "In our tests its isomer shifts missed 27 measured ones by 0.12 mm/s on average, and its splittings were typically a quarter off, and too large for tin(II)."}, "notes": ["The parameters are for atoms at rest. Velocities are for the γ ray of 23.87 keV. The splitting has the sign of eQVzz, for the excited level's tabulated quadrupole moment Q of −132 mb (Stone, IAEA, INDC(NDS)-0833, 2021). A site's number counts its element's sites in the structure's order.", "The hyperfine field rests on the calculated magnetic order, leaves out its orbital and dipolar parts, and isn't given as a value. At Sb in Pd₂MnSb it was 15% too large (Phys. Rev. C 13, OSTI 7362589).", "The isomer shift is against CaSnO₃ or SnO₂, from the density at the nucleus by a straight line that is fitted to the measured shifts of 27 sites. How well it ranks similar crystals hasn't been tested.", "Spin–orbit coupling is left out, which can move the gradients at and beside Sn. In our tests it moved some heavy elements' by next to nothing, and Bi's in Bi₂Se₃ by over half.", "The gradients are those of the magnetic state, whose order, uneven filling of the orbitals or slight distortion can give a site a gradient or an asymmetry that the structure's symmetry forbids.", "The remaining notes are on the crystal's structure and ground state.", "r²SCAN can give a metal moments that are too large, or that the real one lacks, and can choose the wrong order."], "caution": "Some of these results are doubtful; see the notes after them.", "values": {"sites": {"Sn1": {"isomer_shift_mm_per_s": 1.68, "quadrupole_splitting_mm_per_s": 0.02, "contact_hyperfine_field_T": null}, "Sn2": {"isomer_shift_mm_per_s": 1.66, "quadrupole_splitting_mm_per_s": -0.05, "Vzz_1e21_V_per_m2": 0.58, "asymmetry": 0, "Vzz_axis": "along c", "contact_hyperfine_field_T": null}}, "mean_isomer_shift_mm_per_s": 1.67}, "structure": {"cell": {"a": 3.975, "c": 15.951}, "sites": [["Mo", "1a", 0, 0, 0], ["Pd", "1c", 0.5, 0.5, 0], ["Pd", "1d", 0.5, 0.5, 0.5], ["Pd", "2h", 0.5, 0.5, 0.2456], ["Pd", "4i", 0, 0.5, 0.1187], ["Pd", "4i", 0, 0.5, 0.3734], ["Sn", "1b", 0, 0, 0.5], ["Sn", "2g", 0, 0, 0.2498]], "relaxed_in": "r²SCAN", "starting_structure": "a calculated one from the Alexandria database"}, "ground_state": {"method": "r²SCAN", "program": "dft", "energy_above_hull_meV_per_atom": 30, "magnetic_order": "ferromagnetic", "kind_of_order_is_decided_in_this_method": false}, "notes_on_the_results": {"notes": ["At Sn1, a coarser mesh of k-points changes the quadrupole splitting by 0.01 mm/s.", "So its gradient, in 10²¹ V/m², isn't given as a value: Vzz = −0.188 along c and η = 0.", "At Sn1 the calculation gives a contact hyperfine field of −4.2 T, counted as positive along the crystal's net spin moment.", "At Sn2 the calculation gives a contact hyperfine field of −2.2 T, counted as positive along the crystal's net spin moment.", "By Löwdin's projections, Sn1's valence shell holds 1.42 s and 2.50 p electrons, of which the p orbital along the axis of Vzz holds 0.84 electrons, and the two across it 0.83 each on average; Sn2's valence shell holds 1.41 s and 2.55 p electrons, of which the p orbital along the axis of Vzz holds 0.86 electrons, and the two across it 0.84 each on average. These counts move charge from anions to cations, so they compare only between sites with like neighbours, and to about 0.03 electron. In our tests an imbalance of under 0.2 electron followed the gradient poorly. In a few test crystals an s electron was worth about +3.6 mm/s of shift, and a p electron −0.4.", "The remaining notes are on the crystal's structure and ground state.", "The magnetic order is undecided, since the lowest states are too close to rank with confidence."]}, "run_times": {"this_property": ["r²SCAN single point with electric field gradients, 2 runs (16 atoms, spin-polarised): 56 s (768 k-points) and 70 s (392 k-points) on 16 vCPUs.", "r²SCAN single point (16 atoms, 1,152 k-points, spin-polarised): 3.5 min on 16 vCPUs (Intel Xeon).", "Together these used 90 vCPU-minutes."]}}